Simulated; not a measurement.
{"series": "Monolayers with Co as an interstitial", "what_changes": "the host", "about": "These values are gathered from the members' own records, and the series may have further members that aren't given here. A pair of members is compared in the methods that have both. The methods disagree on it if two put it in opposite orders, each by more than any stated margin, and it's otherwise too close to tell if one is within that margin. Signs are counted likewise. A percentage is null where the mean size is within the margin. Agreement between methods doesn't show that they're right.", "quantities": [{"quantity": "the neutral defect's formation energy, with every element from its own phase, in eV", "methods_and_checks": ["Plane-wave DFT, of single defects or pairs in free-standing monolayers, in cells of 72 to 252 sites at Γ, with no spin–orbit coupling. Each charge's lowest shape and spin was searched for, and charged cells are corrected to a lone defect. HSE06, r²SCAN+rVV10 and rev-vdW-DF2 are relaxed on their own lattices. The screened hybrid, whose exact exchange follows the sheet's screening, is a single point on HSE06's structure. X_Y is X on a site of Y, v a vacancy, ad an adatom and i an interstitial. The levels missed their lab check, by about 15% of the gap against 12 that were measured on substrates, and ordered those no better than chance. HSE06's type of doping was right in 24 of 26 cases. No formation energy was checked against a measurement."]}, {"quantity": "the (+1/0) level, in eV above the middle of each method's own gap", "methods_and_checks": ["Plane-wave DFT, of single defects or pairs in free-standing monolayers, in cells of 72 to 252 sites at Γ, with no spin–orbit coupling. Each charge's lowest shape and spin was searched for, and charged cells are corrected to a lone defect. HSE06, r²SCAN+rVV10 and rev-vdW-DF2 are relaxed on their own lattices. The screened hybrid, whose exact exchange follows the sheet's screening, is a single point on HSE06's structure. X_Y is X on a site of Y, v a vacancy, ad an adatom and i an interstitial. The levels missed their lab check, by about 15% of the gap against 12 that were measured on substrates, and ordered those no better than chance. HSE06's type of doping was right in 24 of 26 cases. No formation energy was checked against a measurement."]}, {"quantity": "the (0/-1) level, in eV above the middle of each method's own gap", "methods_and_checks": ["Plane-wave DFT, of single defects or pairs in free-standing monolayers, in cells of 72 to 252 sites at Γ, with no spin–orbit coupling. Each charge's lowest shape and spin was searched for, and charged cells are corrected to a lone defect. HSE06, r²SCAN+rVV10 and rev-vdW-DF2 are relaxed on their own lattices. The screened hybrid, whose exact exchange follows the sheet's screening, is a single point on HSE06's structure. X_Y is X on a site of Y, v a vacancy, ad an adatom and i an interstitial. The levels missed their lab check, by about 15% of the gap against 12 that were measured on substrates, and ordered those no better than chance. HSE06's type of doping was right in 24 of 26 cases. No formation energy was checked against a measurement."], "members": [{"member": "Co_i in WS₂", "note": "Its atoms didn't stay as named."}, {"member": "Co_i in WSe₂", "note": "HSE06's gap is 2.08 eV. At the charge 0 the same atoms were 0.5 eV lower as another defect, in HSE06, which isn't counted.", "HSE06": 0.56, "screened hybrid": 0.33, "r²SCAN+rVV10": 0.19, "rev-vdW-DF2": -0.03}, {"member": "Co_i in MoSe₂", "note": "HSE06's gap is 1.98 eV. At the charge 0 the same atoms were 0.8 eV lower as another defect, in HSE06, which isn't counted.", "HSE06": 0.61, "screened hybrid": 0.39, "r²SCAN+rVV10": 0.28, "rev-vdW-DF2": 0.11}, {"member": "Co_i in MoTe₂", "note": "In the screened hybrid the perfect sheet's own level for trapped electrons is deeper than this one or within 0.2 eV of it, so in this step the defect holds them little better, if at all. At the charge -1, r²SCAN+rVV10 has another shape or spin than HSE06, and rev-vdW-DF2 starts from that.", "HSE06": 0.53, "screened hybrid": 0.81, "r²SCAN+rVV10": 0.34, "rev-vdW-DF2": 0.22}, {"member": "Co_i in InSe", "note": "HSE06's gap is 2.27 eV.", "HSE06": 1.49, "screened hybrid": 1.44, "r²SCAN+rVV10": 0.92, "rev-vdW-DF2": 0.64}, {"member": "Co_i in HfS₂", "note": "No such level was found in or near the gap."}, {"member": "Co_i in ZrS₂", "note": "HSE06's gap is 2.05 eV. At the charge -1 the same atoms were 0.7 eV lower as another defect, in HSE06, which isn't counted.", "HSE06": 1.78, "screened hybrid": 1.47, "rev-vdW-DF2": 0.63}, {"member": "Co_i in HfSe₂", "note": "No such level was found in or near the gap."}, {"member": "Co_i in ZrSe₂", "note": "HSE06's gap is 1.21 eV.", "HSE06": 0.62, "screened hybrid": 0.59, "r²SCAN+rVV10": 0.46, "rev-vdW-DF2": 0.22}, {"member": "Co_i in PtSe₂", "note": "HSE06's gap is 1.98 eV.", "HSE06": 0.39, "screened hybrid": 0.43, "r²SCAN+rVV10": 0.44, "rev-vdW-DF2": 0.5}, {"member": "Co_i in PtS₂", "note": "HSE06's gap is 2.69 eV.", "HSE06": 0.57, "screened hybrid": 0.55, "r²SCAN+rVV10": 0.56, "rev-vdW-DF2": 0.6}, {"member": "Co_i in SnS₂", "note": "HSE06's gap is 2.52 eV. At the charge -1, r²SCAN+rVV10 has another shape or spin than HSE06, and rev-vdW-DF2 starts from that. At the charge 0 the same atoms were 1.5 eV lower as another defect, in HSE06, which isn't counted. This interstitial is highly metastable, and pushes one of the host's atoms off its site at only some charges. Each form is the lowest that stayed inside the sheet, so its levels and its stable and mid-gap charges may join different centres, and depend on which forms count.", "HSE06": 1.43, "screened hybrid": 1.5, "r²SCAN+rVV10": 1.14, "rev-vdW-DF2": 0.72}, {"member": "Co_i in SnSe₂", "note": "HSE06's gap is 1.52 eV. At the charge -1 the carrier is lower when spread over the cell in HSE06, where a higher state that holds it is counted. At the charge 0 the same atoms were 0.3 eV lower as another defect, in HSE06, which isn't counted.", "HSE06": 1.01, "screened hybrid": 1.01, "r²SCAN+rVV10": 0.7, "rev-vdW-DF2": 0.4}, {"member": "Co_i in GaSe", "note": "HSE06's gap is 2.85 eV. At the charge -1, r²SCAN+rVV10 has another shape or spin than HSE06, and rev-vdW-DF2 starts from that. At the charge -1 the same atoms were 0.3 eV lower as another defect, in HSE06, which isn't counted.", "r²SCAN+rVV10": 1.09, "rev-vdW-DF2": 0.98}, {"member": "Co_i in GaS", "note": "HSE06's gap is 3.24 eV.", "HSE06": 1.38, "screened hybrid": 1.35, "r²SCAN+rVV10": 0.86, "rev-vdW-DF2": 0.52}]}]}